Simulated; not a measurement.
{"what": "The passage of one Li atom through hexagonal bilayer SiO₂ with no defect.", "series": ["Metals through hexagonal bilayer SiO₂ with no defect (the metal changes)", "Li through openings in hexagonal bilayer SiO₂ (the opening changes)", "Li through sheets with no defect (the sheet changes)"], "method": "Plane-wave PAW DFT in our DFT code, with a smooth cutoff about 540 eV, Gaussian smearing of 0.01 eV, a dipole correction and a search for lower electronic states at each minimum and top. Structures, and every value that names no other method, are from r²SCAN+rVV10 on Γ alone, at its own lattice constant. The values of HSE06+rVV10, rev-vdW-DF2, RPBE are single points at those structures, and not their own minima or saddles. HSE06's rVV10 has our DFT code's own fitted damping. RPBE has no dispersion. The periodic cell is neutral, with one guest, and the sheet free-standing, with no substrate, metal film or field. Energies are static, with no zero-point or thermal terms, and with collinear spin and no spin–orbit coupling.", "search": "The learned potential PET-MAD-S 1.6 proposed the structures: it dropped the atom on up to ten spots of each face (or of one, where they're alike) and put it at 16 random places in the sheet, all within 3.2 Å of the cell's middle, and relaxed 2 ways through, of which 1 had its minima relaxed in DFT. The minima and tops given here were then relaxed in r²SCAN+rVV10, with every atom free and the cell fixed, the tops by a climbing elastic band. The atom was also dropped on any of the usual sites that those lacked in r²SCAN+rVV10 itself. The path is the lowest over all those hops, which may be joined through copies by symmetry. Hops that looked far lower than the highest weren't climbed. No path was tried on which the atom stays behind in place of one of the sheet's, so a lower route may exist.", "lab_check": "The barriers are unchecked, as we found no measured one for a metal's passage through a known opening. Against related measurements, mostly on supported sheets or bulk crystals, r²SCAN+rVV10 missed two of our marks. Taking a top under the free atom's energy plus 0.3 eV as passable, it gave 4 of 5 reported outcomes (3 of them inferred with DFT's help), but not the only one that was blocked, Au at bilayer silica. For K on graphene it gave a binding 46% (0.46 eV) stronger, and a height just over 7% lower, than those on graphite, against marks of 25% and 7%. It met our marks on 6 bond lengths in graphene's holes (1.2% off on average; 4 are EXAFS fits of N-doped carbon powders) and on adatoms' sites and magnetism (5 of 6 right, but not Co's site).", "known_errors": "The search can miss a lower path or minimum. A second one, with other random starts and twice the effort, moved 5 of 58 random cases' barriers by over 0.1 eV: one down by 0.4 eV (53%), and four up by 8 to 14%. Another learned potential led DFT to a barrier over 0.1 eV lower in 2 of 27 (by 4 to 5%), and to such a deeper minimum in 1 of 28 (by 7% of its binding). Cells about twice as large moved 10 barriers by 0.05 eV on average (1.5% of their mean, but 45% of the smallest), and their binding energies by up to 7%, though the cases that depend most on the k-mesh weren't among them. In 4 cases VASP, on the same structures, differed by up to 0.02 eV in the barrier (at most 8%) and up to 0.13 eV in the binding energy (29% of that one).", "definitions": "A minimum counts if the guest has pulled none of the sheet's atoms from its place, or else only where no other was found. A landing is the lowest such one that an atom dropped from that side relaxed into, which can lie within the sheet, or at which the proposed paths stopped at over 2.6 Å from the middle on that side, if the way from there has the same top. A barrier is the path's top over that landing, so it leaves out the energy to get away again afterwards. The binding energy is the free atom's and the empty sheet's, less that of the deepest minimum that counts, which needn't lie on the path. A height is over the sheet's middle plane, as that lies about the atom. The solid metal is bcc Li.", "empty_sheet": {"cell": "Si28O56", "unstrained_lattice_constant_A": 5.262, "faces_are_alike": true, "widest_straight_channel_radius_to_the_nuclei_A": 2.62, "cell_moment_muB": {"r²SCAN+rVV10": 0.0, "HSE06+rVV10": 0.0, "rev-vdW-DF2": 0.0, "RPBE": 0.0}, "highest_filled_and_lowest_empty_level_from_the_upper_vacuum_eV": {"r²SCAN+rVV10": [-8.43, -2.34], "HSE06+rVV10": [-9.31, -2.25]}}, "free_atom_moment_muB": {"r²SCAN+rVV10": 1.0, "HSE06+rVV10": 1.0, "rev-vdW-DF2": 1.0, "RPBE": 1.0}, "energies": {"barrier_from_above_eV": {"r²SCAN+rVV10": 0.52, "HSE06+rVV10": 0.51, "rev-vdW-DF2": 0.64, "RPBE": 0.6}, "binding_energy_eV": {"r²SCAN+rVV10": 0.32, "HSE06+rVV10": 0.23, "rev-vdW-DF2": 0.51, "RPBE": 0.0}, "top_over_the_free_atom_eV": {"r²SCAN+rVV10": 0.2, "HSE06+rVV10": 0.27, "rev-vdW-DF2": 0.13, "RPBE": 0.6}, "deepest_minimum_over_the_solid_metal_eV": {"r²SCAN+rVV10": 1.3}, "top_over_the_solid_metal_eV": {"r²SCAN+rVV10": 1.82}}, "agreement": {"barrier_from_above": "The 4 functionals span 0.13 eV (25% of r²SCAN+rVV10's value), and agree on the sign.", "binding_energy": "The 4 functionals span 0.51 eV (159% of r²SCAN+rVV10's value), and agree on the sign.", "top_over_the_free_atom": "The 4 functionals span 0.47 eV (235% of r²SCAN+rVV10's value), and agree on the sign."}, "rates": {"about": "log₁₀ of the passages a second of an atom at the upper landing, by Arrhenius's law with an assumed, and not calculated, attempt frequency of 10¹³ per second. It leaves out getting away on the far side, and the atom's leaving by easier ways.", "at_100_C": {"r²SCAN+rVV10": 6.0, "HSE06+rVV10": 6.1, "rev-vdW-DF2": 4.4, "RPBE": 4.9, "spread_in_decades": 1.8}, "at_400_C": {"r²SCAN+rVV10": 9.1, "HSE06+rVV10": 9.2, "rev-vdW-DF2": 8.2, "RPBE": 8.5, "spread_in_decades": 1.0}}, "landing_from_above": {"height_A": 2.6, "nearest_neighbours_A": {"O": [2.08, 2.12], "Si": [2.7]}, "guest_hirshfeld_moment_muB": 0.17, "guest_bader_charge_e": 0.72, "largest_move_of_a_sheet_atom_A": 0.12, "cell_moment_muB": {"r²SCAN+rVV10": 1.0, "HSE06+rVV10": 1.0, "rev-vdW-DF2": 1.0, "RPBE": 1.0}, "highest_filled_and_lowest_empty_level_from_the_upper_vacuum_eV": {"r²SCAN+rVV10": [-2.52, -2.15], "HSE06+rVV10": [-2.64, -2.15]}}, "top_of_the_path": {"height_A": 0.78, "nearest_neighbours_A": {"O": [2.24], "Si": [2.68, 2.71]}, "guest_hirshfeld_moment_muB": 0.29, "guest_bader_charge_e": 0.47, "largest_move_of_a_sheet_atom_A": 0.22, "cell_moment_muB": {"r²SCAN+rVV10": 1.0, "HSE06+rVV10": 1.0, "rev-vdW-DF2": 1.0, "RPBE": 1.0}, "highest_filled_and_lowest_empty_level_from_the_upper_vacuum_eV": {"r²SCAN+rVV10": [-3.09, -2.36], "HSE06+rVV10": [-3.25, -2.29]}, "energy_of_bending_the_sheet_alone_eV": 0.25}, "path": {"about": "From above to below, in r²SCAN+rVV10. Energies count from the landing from above, and the images' include the smearing's entropy.", "steps": [{"minimum_eV": 0.0, "height_A": 2.6, "nearest_neighbours_A": {"O": [2.08, 2.12], "Si": [2.7]}}, {"hop": "climbed", "top_eV": 0.52, "images_height_A": [2.6, 2.03, 1.37, 0.78, 0.38, 0.0], "images_eV": [0.0, 0.08, 0.36, 0.52, 0.46, 0.41], "images_cell_moment_muB": [1.0, 1.0, 1.0, 1.0, 1.0, 1.0]}, {"minimum_eV": 0.41, "height_A": 0.0, "nearest_neighbours_A": {"O": [2.12, 2.12], "Si": [2.79, 2.79, 2.79, 2.79]}}, {"hop": "climbed", "top_eV": 0.52, "images_height_A": [0.0, -0.3, -0.78, -1.44, -2.15, -2.6], "images_eV": [0.41, 0.44, 0.52, 0.33, 0.05, 0.0], "images_cell_moment_muB": [1.0, 1.0, 1.0, 1.0, 1.0, 1.0]}, {"minimum_eV": 0.0, "height_A": -2.6, "nearest_neighbours_A": {"O": [2.08, 2.12], "Si": [2.7]}}]}, "structures": {"about": "Cartesian positions in Å, from r²SCAN+rVV10, of the guest and of 24 of the sheet's atoms about its way.", "cell": [[13.155, 4.557, 0.0], [-10.524, 9.114, 0.0], [0.0, 0.0, 18.0]], "empty": ["Si 0.00 3.04 1.61", "O 0.00 3.04 0.00", "Si 0.00 3.04 -1.61", "Si 2.63 1.52 1.61", "O 2.63 1.52 0.00", "Si 2.63 1.52 -1.61", "O 1.32 2.29 2.15", "O 1.31 2.26 -2.15", "O 2.62 0.00 2.15", "O 2.65 0.00 -2.15", "O -1.31 2.27 2.15", "O -1.32 2.29 -2.15", "O -1.31 -2.27 2.15", "O -1.32 -2.29 -2.15", "Si -2.63 1.52 1.61", "O -2.63 1.52 0.00", "Si -2.63 1.52 -1.61", "O -2.64 0.00 2.15", "O -2.62 0.00 -2.15", "Si 2.63 -1.52 1.61", "O 2.63 -1.52 0.00", "Si 2.63 -1.52 -1.61", "O 1.32 -2.29 2.15", "O 1.31 -2.26 -2.15"], "landing_from_above": ["Li 0.46 0.33 2.60", "Si -0.01 3.04 1.58", "O 0.02 3.07 -0.01", "Si 0.00 3.04 -1.63", "Si 2.65 1.53 1.56", "O 2.67 1.54 -0.03", "Si 2.64 1.52 -1.65", "O 1.27 2.19 2.15", "O 1.32 2.29 -2.17", "O 2.51 0.01 2.15", "O 2.64 0.00 -2.17", "O -1.29 2.23 2.17", "O -1.32 2.28 -2.15", "O -1.32 -2.27 2.17", "O -1.32 -2.28 -2.14", "Si -2.64 1.52 1.61", "O -2.65 1.55 0.00", "Si -2.63 1.52 -1.61", "O -2.67 0.00 2.17", "O -2.64 0.00 -2.14", "Si 2.62 -1.53 1.59", "O 2.66 -1.51 -0.01", "Si 2.63 -1.52 -1.63", "O 1.31 -2.27 2.17", "O 1.32 -2.28 -2.15"], "top_of_the_path": ["Li 0.34 0.52 0.76", "Si -0.02 3.07 1.60", "O 0.00 3.02 -0.01", "Si -0.01 3.03 -1.63", "Si 2.67 1.53 1.60", "O 2.61 1.51 -0.01", "Si 2.63 1.51 -1.63", "O 1.22 2.11 2.07", "O 1.31 2.28 -2.16", "O 2.69 0.00 2.12", "O 2.66 -0.01 -2.16", "O -1.35 2.33 2.13", "O -1.34 2.30 -2.16", "O -1.35 -2.33 2.15", "O -1.33 -2.30 -2.14", "Si -2.66 1.52 1.60", "O -2.68 1.56 0.00", "Si -2.64 1.52 -1.62", "O -2.59 0.01 2.14", "O -2.65 0.00 -2.15", "Si 2.65 -1.54 1.60", "O 2.69 -1.54 -0.01", "Si 2.64 -1.53 -1.62", "O 1.30 -2.23 2.14", "O 1.32 -2.29 -2.15"]}, "run_times": ["relaxation with r²SCAN+rVV10 in our DFT code (12 atoms): 12 s on 8 vCPUs (AMD EPYC).", "starting structures, relaxed by the learned potential PET-MAD-S 1.6 (84 atoms): 62 s on 4 vCPUs (AMD EPYC).", "r²SCAN+rVV10 relaxations in our DFT code, with searches for lower electronic states, 8 runs (84 to 85 atoms): 29 to 172 s each on 16 vCPUs (AMD EPYC, Intel Xeon).", "a search for resting places and paths, by the learned potential PET-MAD-S 1.6 (85 atoms): 706 s on 8 vCPUs (AMD EPYC).", "r²SCAN+rVV10 climbing elastic band in our DFT code, with a search for lower electronic states at its top, 2 runs (85 atoms): 534 s each on 16 vCPUs (AMD EPYC).", "single points in our DFT code, with searches for lower electronic states, by r²SCAN+rVV10, rev-vdW-DF2, RPBE, 4 runs (1 to 85 atoms): 60 to 169 s each on 16 vCPUs (AMD EPYC).", "HSE06+rVV10 single point in our DFT code, started from r²SCAN+rVV10's, with searches for lower electronic states, 4 runs (1 to 85 atoms): 17 to 23 s each on one H200.", "single points in our DFT code, with searches for lower electronic states, by r²SCAN+rVV10 (84 atoms): 43 s on 16 vCPUs (AMD EPYC).", "r²SCAN+rVV10 relaxation of the solid metal in our DFT code (1 atoms): 17 s on 8 vCPUs (AMD EPYC)."]}